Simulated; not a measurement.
{"material": "TaAl₃ on 4H-SiC(000-1)", "family": "contacts to silicon carbide", "design": {"semiconductor": "4H-SiC", "face": "(000-1)", "contact": "TaAl3"}, "name": "TaAl₃ on 4H-SiC(000-1)", "semiconductor": "4H-SiC", "semiconductor_face": "(000-1)", "contact": "TaAl3", "contact_structure": "relaxed from COD 4312726", "contact_space_group": "I4/mmm", "spin": "none, so any magnetic order is left out", "terminating_element": null, "segregated_element": null, "method": "Periodic cells of alternating semiconductor and contact, each with two interfaces and its own orientation of the contact, which takes the strain. The learned potential PET-MAD chose each cell's endings and arrangement. Our DFT code then relaxed all but the semiconductor's middle in r²SCAN (PAW, 480 eV). A barrier joins r²SCAN's Fermi level to the bulk's HSE06 band edges through the electrostatic potential in that middle, with spin–orbit coupling in the valence edge. It is the named face's, and the interface energy is the mean of that face's and the opposite one's. The interface energy is against the bulk semiconductor and the strained contact, whose strain energy is the learned potential's, at the chemical potentials given, which are in the middle of any range that is left free, and against the pure element for any added atoms. That with no reservoir has each cell at the potentials that favour it least, of those that the two crystals allow. A relaxation has settled once its forces are under 0.12 eV/Å and the next step promises under 0.03 eV, or once they are under 0.35 eV/Å and two steps have gained under 0.03 eV.", "check_against_measurements": {"summary": "This method failed its comparison with measurements on such contacts. Against 8 published barriers of cleanly laid or reacted contacts on bare 6H-SiC, it was 0.39 eV off (root mean square), and 0.18 eV too high on average. Seven more, on oxygen-covered 3C-SiC, were 0.71 eV too low. Over all 15, the difference between two contacts was 0.51 eV off, which is worse than the 0.41 eV of predicting none, and had the right sign in only 12 of 23 pairs that differ by 0.2 eV or more. Most compounds, and interface energies, are unchecked. The calculated gaps are 0.11 to 0.14 eV under the measured ones in Hara's thesis (Kyoto University). So these values are this method's, and aren't known to be a real contact's.", "properties": {}}, "notes": ["with one cell, the barrier is that of the arrangement found, and another search could give a different one", "on this polar face the barrier is rough, as the potential's slope in the semiconductor's middle is followed in a straight line to the face", "every interface is clean and at 0 K; the search lets the outer 3 to 4 Å of each crystal mix, which for a reactive metal can take up most or all of the contact, as that may be only 11 Å thick", "the search is short and can miss the lowest arrangement, and the barriers have no image lowering or band bending", "the k-mesh is shifted to leave out the zone's centre, so states at a band's very edge aren't sampled; a negative barrier means that the Fermi level lies in the band, and its size is rough", "VASP supplied the band edges' small steps from the k-mesh to the true extrema, and the spin–orbit shift", "the search could add or remove outer atoms, so the element that meets the contact needn't be the one that usually ends this face"], "electron_barrier_eV": 2.14, "hole_barrier_eV": 0.99, "hse06_band_gap_eV": 3.14, "interface_energy_J_per_m2": 1.68, "interface_energy_with_no_reservoir_J_per_m2": 1.93, "values_are": "means over the cells", "cells_without_a_result": 0, "barrier_standard_error_eV": 0.27, "barrier_standard_error_is": "from the 0.27 eV by which such a contact's cells usually scatter", "chemical_potentials_against_the_elements_eV": {"Si": -0.36, "C": -0.36, "Ta": -0.74, "Al": -0.25}, "cells": [{"contact_face": "(001)", "contact_strains_percent": [2.1, -1.8], "area_angstrom2": 73.7, "formula": "C81Al53Si82Ta15", "electron_barrier_eV": 2.14, "hole_barrier_eV": 0.99, "interface_energy_J_per_m2": 1.68, "rough_electron_barrier_at_the_opposite_face_eV": 1.44, "k_mesh": [6, 2, 1], "largest_force_eV_per_angstrom": 0.09, "relaxation_settled": true, "thickest_mixed_layer_angstrom": 0.1, "contact_atoms": 68, "contact_atoms_over_3.6_angstrom_from_the_semiconductors": 46, "structure_from_the_learned_potential": {"lattice_angstrom": [[4.614, 2.664, 0.0], [-9.227, 10.655, 0.0], [-3.028, 3.229, 37.781]], "species": ["Ta", "Ta", "Al", "Ta", "Al", "Al", "Al", "Al", "Ta", "Ta", "Si", "Al", "Al", "Al", "Al", "Al", "Al", "Al", "Al", "Al", "Si", "Si", "Si", "Si", "Si", "Si", "Si", "Si", "Si", "C", "C", "C", "C", "C", "C", "C", "C", "C", "Si", "Si", "Si", "Si", "Si", "Si", "Si", "Si", "Si", "C", "C", "C", "C", "C", "C", "C", "C", "C", "Si", "Si", "Si", "Si", "Si", "Si", "Si", "Si", "Si", "C", "C", "C", "C", "C", "C", "C", "C", "C", "Si", "Si", "Si", "Si", "Si", "Si", "Si", "Si", "Si", "C", "C", "C", "C", "C", "C", "C", "C", "C", "Si", "Si", "Si", "Si", "Si", "Si", "Si", "Si", "Si", "C", "C", "C", "C", "C", "C", "C", "C", "C", "Si", "Si", "Si", "Si", "Si", "Si", "Si", "Si", "Si", "C", "C", "C", "C", "C", "C", "C", "C", "C", "Si", "Si", "Si", "Si", "Si", "Si", "Si", "Si", "Si", "C", "C", "C", "C", "C", "C", "C", "C", "C", "Si", "Si", "Si", "Si", "Si", "Si", "Si", "Si", "Si", "C", "C", "C", "C", "C", "C", "C", "C", "C", "Si", "Si", "Si", "Si", "Si", "Si", "Si", "Si", "Si", "C", "C", "C", "C", "C", "C", "C", "C", "C", "Al", "Al", "Al", "Al", "Al", "Al", "Al", "Al", "Al", "Ta", "Ta", "Ta", "Al", "Al", "Al", "Al", "Al", "Ta", "Ta", "Al", "Al", "Al", "Al", "Al", "Al", "Al", "Al", "Al", "Al", "Ta", "Ta", "Ta", "Ta", "Ta", "Al", "Al", "Al", "Al", "Al", "Al", "Al", "Al", "Al", "Al", "Al", "Al", "Al", "Al", "Al"], "cartesian_positions_angstrom": [[-1.602, 5.636, -14.909], [-5.291, 6.701, -14.905], [-2.988, 8.039, -14.875], [-4.385, 10.451, -14.889], [3.49, 2.182, -14.868], [-6.684, 9.112, -14.86], [0.707, 6.96, -14.873], [-0.238, 3.245, -14.862], [1.164, 0.884, -14.881], [2.091, 4.54, -14.864], [1.591, 2.702, -12.911], [-4.779, 8.529, -12.867], [-1.202, 7.541, -12.867], [0.232, 5.128, -12.874], [-6.218, 10.96, -12.866], [-2.536, 9.97, -12.857], [-3.44, 6.099, -12.854], [-3.912, 12.331, -12.827], [-2.05, 3.756, -12.83], [-0.688, 1.37, -12.806], [1.534, 2.672, -10.434], [-9.216, 10.654, -10.426], [-1.526, 2.691, -10.424], [-3.077, 5.344, -10.404], [-3.046, 10.646, -10.402], [-6.149, 10.656, -10.394], [-4.615, 8.02, -10.391], [-1.528, 7.984, -10.391], [0.012, 5.324, -10.395], [3.069, 3.553, -9.803], [1.536, 0.904, -9.794], [-4.604, 11.538, -9.774], [0.012, 3.545, -9.777], [-4.618, 6.233, -9.764], [-3.076, 3.563, -9.762], [-1.53, 6.204, -9.762], [-3.064, 8.87, -9.75], [-6.156, 8.895, -9.746], [3.072, 3.554, -7.888], [1.532, 0.895, -7.881], [0.001, 3.549, -7.878], [-4.61, 11.545, -7.875], [-3.074, 3.558, -7.871], [-4.614, 6.223, -7.867], [-1.536, 6.214, -7.867], [-3.071, 8.88, -7.863], [-6.153, 8.886, -7.862], [-6.154, 12.434, -7.268], [1.537, 4.44, -7.262], [-0.005, 1.774, -7.26], [-0.0, 7.108, -7.252], [-7.694, 9.778, -7.253], [-1.534, 4.438, -7.252], [-4.611, 9.771, -7.25], [-3.073, 7.103, -7.247], [-6.151, 7.11, -7.245], [-0.0, 1.777, -5.356], [-7.69, 9.772, -5.353], [-6.152, 12.434, -5.359], [-6.15, 7.106, -5.349], [-4.612, 9.77, -5.352], [0.001, 7.105, -5.352], [-3.075, 7.104, -5.35], [1.539, 4.44, -5.357], [-1.536, 4.44, -5.353], [1.539, 0.892, -4.725], [-6.152, 8.882, -4.722], [-4.614, 11.546, -4.725], [-4.613, 6.216, -4.721], [-3.075, 8.88, -4.721], [-3.074, 3.551, -4.724], [-1.537, 6.216, -4.722], [3.077, 3.553, -4.726], [0.001, 3.552, -4.725], [1.538, 0.888, -2.832], [-6.152, 8.879, -2.832], [-4.614, 11.543, -2.832], [-4.614, 6.215, -2.832], [-3.076, 8.879, -2.832], [-3.076, 3.552, -2.832], [-1.538, 6.215, -2.832], [3.076, 3.552, -2.832], [0.0, 3.552, -2.832], [-6.152, 10.655, -2.209], [-4.614, 7.991, -2.209], [-3.076, 10.655, -2.209], [-3.076, 5.327, -2.209], [-1.538, 7.991, -2.209], [-1.538, 2.664, -2.209], [0.0, 5.327, -2.209], [0.0, 0.0, -2.209], [1.538, 2.664, -2.209], [-6.152, 10.655, -0.315], [-4.614, 7.991, -0.315], [-3.076, 10.655, -0.315], [-3.076, 5.327, -0.315], [-1.538, 7.991, -0.315], [-1.538, 2.664, -0.315], [0.0, 5.327, -0.315], [0.0, 0.0, -0.315], [1.538, 2.664, -0.315], [1.538, 0.888, 0.315], [-6.152, 8.879, 0.315], [-4.614, 11.543, 0.315], [-4.614, 6.215, 0.315], [-3.076, 8.879, 0.315], [-3.076, 3.552, 0.315], [-1.538, 6.215, 0.315], [3.076, 3.552, 0.315], [0.0, 3.552, 0.315], [1.538, 0.888, 2.203], [-6.152, 8.879, 2.203], [-4.614, 11.543, 2.203], [-4.614, 6.215, 2.203], [-3.076, 8.879, 2.203], [-3.076, 3.552, 2.203], [-1.538, 6.215, 2.203], [3.076, 3.552, 2.203], [0.0, 3.552, 2.203], [0.0, 1.776, 2.826], [-7.69, 9.767, 2.826], [-6.152, 12.431, 2.826], [-6.152, 7.103, 2.826], [-4.614, 9.767, 2.826], [0.0, 7.103, 2.826], [-3.076, 7.103, 2.826], [1.538, 4.44, 2.826], [-1.538, 4.44, 2.826], [-0.004, 1.775, 4.727], [-7.689, 9.77, 4.722], [-6.152, 12.433, 4.726], [-6.149, 7.104, 4.721], [-4.611, 9.768, 4.721], [0.003, 7.101, 4.727], [-3.074, 7.102, 4.722], [1.534, 4.438, 4.732], [-1.538, 4.437, 4.728], [1.536, 0.891, 5.352], [-6.15, 8.881, 5.345], [-4.612, 11.543, 5.348], [-4.613, 6.215, 5.349], [-3.073, 8.877, 5.346], [-3.074, 3.549, 5.364], [-1.537, 6.213, 5.352], [3.073, 3.552, 5.365], [-0.005, 3.547, 5.363], [-6.152, 8.882, 7.236], [-3.07, 8.873, 7.237], [-4.612, 11.537, 7.24], [-4.615, 6.218, 7.243], [1.534, 0.889, 7.246], [-1.536, 6.208, 7.247], [-0.009, 3.544, 7.264], [-3.076, 3.545, 7.267], [3.073, 3.55, 7.267], [-3.07, 10.646, 7.847], [-6.156, 10.658, 7.852], [-4.615, 8.0, 7.853], [-1.532, 7.983, 7.857], [-3.081, 5.331, 7.864], [-9.224, 10.643, 7.866], [-0.002, 5.318, 7.875], [1.531, 2.662, 7.877], [-1.543, 2.657, 7.912], [-3.058, 10.632, 9.749], [-6.158, 10.662, 9.756], [-4.619, 8.019, 9.758], [-1.525, 7.982, 9.762], [-3.087, 5.357, 9.768], [-9.208, 10.624, 9.77], [-0.004, 5.32, 9.784], [1.532, 2.659, 9.785], [-1.542, 2.655, 9.848], [-6.172, 8.897, 10.359], [-3.056, 8.857, 10.363], [-4.6, 11.495, 10.365], [-4.63, 6.256, 10.369], [-1.536, 6.207, 10.377], [1.535, 0.888, 10.377], [1.51, 6.241, 10.393], [3.096, 3.51, 10.398], [0.002, 3.55, 10.425], [-3.278, 3.994, 12.318], [-4.397, 11.07, 12.32], [3.252, 3.03, 12.317], [-4.879, 6.647, 12.323], [-6.384, 9.168, 12.341], [-2.889, 8.547, 12.345], [1.383, 1.029, 12.378], [-1.425, 6.046, 12.38], [0.006, 3.556, 12.427], [-4.635, 8.868, 14.368], [-8.352, 9.962, 14.392], [-0.913, 7.773, 14.401], [-2.326, 10.194, 14.39], [-3.226, 6.46, 14.402], [-6.04, 11.276, 14.401], [-0.579, 1.693, 14.42], [0.546, 5.393, 14.439], [-1.794, 4.136, 14.481], [1.762, 2.954, 14.484], [-3.678, 4.625, 16.548], [-0.014, 3.545, 16.586], [-6.48, 9.407, 16.514], [-2.782, 8.331, 16.516], [3.647, 2.462, 16.544], [-1.37, 5.952, 16.56], [2.294, 4.876, 16.571], [-4.17, 10.735, 16.513], [-5.094, 7.001, 16.515], [1.335, 1.134, 16.555], [-2.323, 10.201, 18.636], [-3.244, 6.483, 18.655], [-0.488, 1.674, 18.677], [-6.02, 11.261, 18.649], [0.453, 5.418, 18.678], [-0.934, 7.809, 18.651], [-1.854, 4.085, 18.67], [-8.328, 9.929, 18.644], [-4.63, 8.87, 18.632], [1.821, 3.002, 18.668], [-5.094, 7.006, 20.754], [-1.397, 5.948, 20.765], [1.359, 1.14, 20.762], [-4.163, 10.731, 20.748], [2.294, 4.881, 20.768], [-2.784, 8.334, 20.758], [-3.706, 4.616, 20.766], [3.668, 2.469, 20.763], [-6.474, 9.404, 20.748], [-0.019, 3.549, 20.773]]}, "structure_relaxed_in_r2scan": {"lattice_angstrom": [[4.614, 2.664, 0.0], [-9.227, 10.655, 0.0], [-3.024, 3.224, 37.891]], "species": ["Ta", "Ta", "Al", "Ta", "Al", "Al", "Al", "Al", "Ta", "Ta", "Si", "Al", "Al", "Al", "Al", "Al", "Al", "Al", "Al", "Al", "Si", "Si", "Si", "Si", "Si", "Si", "Si", "Si", "Si", "C", "C", "C", "C", "C", "C", "C", "C", "C", "Si", "Si", "Si", "Si", "Si", "Si", "Si", "Si", "Si", "C", "C", "C", "C", "C", "C", "C", "C", "C", "Si", "Si", "Si", "Si", "Si", "Si", "Si", "Si", "Si", "C", "C", "C", "C", "C", "C", "C", "C", "C", "Si", "Si", "Si", "Si", "Si", "Si", "Si", "Si", "Si", "C", "C", "C", "C", "C", "C", "C", "C", "C", "Si", "Si", "Si", "Si", "Si", "Si", "Si", "Si", "Si", "C", "C", "C", "C", "C", "C", "C", "C", "C", "Si", "Si", "Si", "Si", "Si", "Si", "Si", "Si", "Si", "C", "C", "C", "C", "C", "C", "C", "C", "C", "Si", "Si", "Si", "Si", "Si", "Si", "Si", "Si", "Si", "C", "C", "C", "C", "C", "C", "C", "C", "C", "Si", "Si", "Si", "Si", "Si", "Si", "Si", "Si", "Si", "C", "C", "C", "C", "C", "C", "C", "C", "C", "Si", "Si", "Si", "Si", "Si", "Si", "Si", "Si", "Si", "C", "C", "C", "C", "C", "C", "C", "C", "C", "Al", "Al", "Al", "Al", "Al", "Al", "Al", "Al", "Al", "Ta", "Ta", "Ta", "Al", "Al", "Al", "Al", "Al", "Ta", "Ta", "Al", "Al", "Al", "Al", "Al", "Al", "Al", "Al", "Al", "Al", "Ta", "Ta", "Ta", "Ta", "Ta", "Al", "Al", "Al", "Al", "Al", "Al", "Al", "Al", "Al", "Al", "Al", "Al", "Al", "Al", "Al"], "cartesian_positions_angstrom": [[-1.613, 5.64, -14.94], [-5.297, 6.704, -14.929], [-2.999, 8.051, -14.898], [-4.392, 10.463, -14.93], [3.49, 2.202, -14.952], [-6.69, 9.118, -14.895], [0.702, 6.959, -14.909], [-0.262, 3.242, -14.922], [1.16, 0.888, -14.927], [2.079, 4.544, -14.94], [1.576, 2.714, -12.927], [-4.78, 8.47, -12.859], [-1.213, 7.61, -12.864], [0.193, 5.14, -12.884], [-6.201, 10.943, -12.876], [-2.611, 10.037, -12.84], [-3.383, 6.057, -12.847], [-3.952, 12.405, -12.862], [-2.046, 3.689, -12.856], [-0.709, 1.383, -12.865], [1.531, 2.664, -10.434], [-9.201, 10.63, -10.432], [-1.534, 2.701, -10.438], [-3.094, 5.367, -10.392], [-3.032, 10.619, -10.39], [-6.148, 10.659, -10.402], [-4.619, 8.025, -10.38], [-1.525, 7.966, -10.38], [0.007, 5.316, -10.398], [3.077, 3.548, -9.825], [1.536, 0.9, -9.788], [-4.592, 11.522, -9.769], [0.01, 3.541, -9.775], [-4.631, 6.239, -9.743], [-3.084, 3.573, -9.768], [-1.53, 6.196, -9.747], [-3.06, 8.852, -9.732], [-6.157, 8.897, -9.738], [3.075, 3.55, -7.897], [1.534, 0.891, -7.884], [0.002, 3.544, -7.88], [-4.604, 11.534, -7.872], [-3.078, 3.559, -7.873], [-4.621, 6.224, -7.856], [-1.536, 6.206, -7.86], [-3.07, 8.868, -7.852], [-6.154, 8.886, -7.858], [-6.15, 12.43, -7.269], [1.54, 4.438, -7.266], [-0.004, 1.771, -7.262], [-0.002, 7.106, -7.246], [-7.692, 9.775, -7.25], [-1.533, 4.431, -7.25], [-4.609, 9.764, -7.242], [-3.073, 7.094, -7.236], [-6.155, 7.109, -7.234], [-0.002, 1.773, -5.359], [-7.691, 9.771, -5.352], [-6.151, 12.432, -5.36], [-6.152, 7.106, -5.344], [-4.612, 9.767, -5.348], [0.001, 7.103, -5.349], [-3.074, 7.099, -5.345], [1.54, 4.438, -5.359], [-1.535, 4.435, -5.353], [1.538, 0.891, -4.728], [-6.153, 8.883, -4.721], [-4.614, 11.544, -4.726], [-4.614, 6.215, -4.72], [-3.075, 8.877, -4.72], [-3.074, 3.549, -4.726], [-1.535, 6.211, -4.722], [3.076, 3.551, -4.728], [0.003, 3.549, -4.728], [1.538, 0.888, -2.832], [-6.152, 8.879, -2.832], [-4.614, 11.543, -2.832], [-4.614, 6.215, -2.832], [-3.076, 8.879, -2.832], [-3.076, 3.552, -2.832], [-1.538, 6.215, -2.832], [3.076, 3.552, -2.832], [0.0, 3.552, -2.832], [-6.152, 10.655, -2.209], [-4.614, 7.991, -2.209], [-3.076, 10.655, -2.209], [-3.076, 5.327, -2.209], [-1.538, 7.991, -2.209], [-1.538, 2.664, -2.209], [0.0, 5.327, -2.209], [0.0, 0.0, -2.209], [1.538, 2.664, -2.209], [-6.152, 10.655, -0.315], [-4.614, 7.991, -0.315], [-3.076, 10.655, -0.315], [-3.076, 5.327, -0.315], [-1.538, 7.991, -0.315], [-1.538, 2.664, -0.315], [0.0, 5.327, -0.315], [0.0, 0.0, -0.315], [1.538, 2.664, -0.315], [1.538, 0.888, 0.315], [-6.152, 8.879, 0.315], [-4.614, 11.543, 0.315], [-4.614, 6.215, 0.315], [-3.076, 8.879, 0.315], [-3.076, 3.552, 0.315], [-1.538, 6.215, 0.315], [3.076, 3.552, 0.315], [0.0, 3.552, 0.315], [1.538, 0.888, 2.203], [-6.152, 8.879, 2.203], [-4.614, 11.543, 2.203], [-4.614, 6.215, 2.203], [-3.076, 8.879, 2.203], [-3.076, 3.552, 2.203], [-1.538, 6.215, 2.203], [3.076, 3.552, 2.203], [0.0, 3.552, 2.203], [0.0, 1.776, 2.826], [-7.69, 9.767, 2.826], [-6.152, 12.431, 2.826], [-6.152, 7.103, 2.826], [-4.614, 9.767, 2.826], [0.0, 7.103, 2.826], [-3.076, 7.103, 2.826], [1.538, 4.44, 2.826], [-1.538, 4.44, 2.826], [-0.001, 1.776, 4.725], [-7.689, 9.768, 4.721], [-6.152, 12.432, 4.725], [-6.15, 7.103, 4.72], [-4.612, 9.767, 4.72], [0.002, 7.102, 4.725], [-3.074, 7.101, 4.721], [1.538, 4.438, 4.729], [-1.538, 4.437, 4.725], [1.537, 0.889, 5.349], [-6.151, 8.88, 5.344], [-4.612, 11.542, 5.346], [-4.612, 6.216, 5.347], [-3.073, 8.876, 5.344], [-3.074, 3.55, 5.36], [-1.536, 6.213, 5.349], [3.077, 3.552, 5.359], [-0.002, 3.549, 5.357], [-6.152, 8.884, 7.232], [-3.07, 8.875, 7.233], [-4.61, 11.538, 7.236], [-4.614, 6.219, 7.237], [1.538, 0.89, 7.241], [-1.534, 6.211, 7.241], [-0.003, 3.548, 7.253], [-3.075, 3.549, 7.258], [3.078, 3.55, 7.257], [-3.068, 10.647, 7.848], [-6.153, 10.66, 7.852], [-4.615, 8.001, 7.848], [-1.531, 7.985, 7.852], [-3.079, 5.336, 7.862], [-9.219, 10.645, 7.862], [-0.0, 5.322, 7.868], [1.536, 2.665, 7.868], [-1.538, 2.66, 7.894], [-3.058, 10.637, 9.743], [-6.153, 10.664, 9.751], [-4.618, 8.013, 9.746], [-1.528, 7.983, 9.752], [-3.082, 5.354, 9.762], [-9.206, 10.634, 9.763], [-0.004, 5.322, 9.771], [1.534, 2.662, 9.77], [-1.53, 2.662, 9.817], [-6.166, 8.898, 10.355], [-3.058, 8.858, 10.356], [-4.597, 11.504, 10.362], [-4.627, 6.252, 10.365], [-1.534, 6.209, 10.378], [1.54, 0.895, 10.376], [1.519, 6.236, 10.368], [3.099, 3.523, 10.379], [0.01, 3.554, 10.411], [-3.171, 3.918, 12.287], [-4.356, 11.14, 12.302], [3.166, 3.099, 12.294], [-4.93, 6.584, 12.302], [-6.315, 9.18, 12.32], [-2.966, 8.552, 12.321], [1.368, 0.99, 12.361], [-1.395, 6.091, 12.364], [0.007, 3.564, 12.404], [-4.639, 8.868, 14.403], [-8.33, 9.952, 14.425], [-0.956, 7.794, 14.431], [-2.334, 10.203, 14.319], [-3.257, 6.459, 14.343], [-6.022, 11.276, 14.343], [-0.563, 1.673, 14.416], [0.521, 5.423, 14.426], [-1.796, 4.137, 14.482], [1.757, 2.952, 14.484], [-3.684, 4.625, 16.55], [-0.02, 3.542, 16.579], [-6.472, 9.402, 16.54], [-2.804, 8.339, 16.537], [3.639, 2.463, 16.554], [-1.391, 5.959, 16.564], [2.286, 4.874, 16.56], [-4.169, 10.748, 16.537], [-5.108, 6.994, 16.533], [1.345, 1.128, 16.564], [-2.331, 10.202, 18.683], [-3.247, 6.483, 18.694], [-0.483, 1.672, 18.712], [-6.023, 11.261, 18.697], [0.439, 5.413, 18.705], [-0.94, 7.813, 18.657], [-1.866, 4.077, 18.668], [-8.33, 9.931, 18.673], [-4.638, 8.871, 18.661], [1.823, 3.007, 18.673], [-5.099, 7.002, 20.799], [-1.403, 5.945, 20.8], [1.357, 1.139, 20.82], [-4.175, 10.737, 20.814], [2.288, 4.879, 20.803], [-2.789, 8.342, 20.807], [-3.715, 4.612, 20.796], [3.663, 2.477, 20.818], [-6.477, 9.399, 20.811], [-0.02, 3.54, 20.816]]}}], "notes_on_the_results": {"notes": ["the search could add or remove atoms at the chemical potentials given, as if from a reservoir, and the interface energy includes what that gained; had the two crystals been their only source, with pure elements left over, the same cells would give 1.93 J/m², or less if those elements reacted in turn"]}, "run_times": ["structure search with the learned potential PET-MAD, 2 runs (130 to 231 atoms): 716 to 1,071 s each on 16 vCPUs (AMD EPYC).", "r²SCAN relaxation in our DFT code (231 atoms): 482 s on 16 vCPUs (Intel Xeon).", "r²SCAN single point in our DFT code (231 atoms): 1,373 s on 16 vCPUs (Intel Xeon)."]}